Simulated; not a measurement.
{"formula": "Ni7Pt5", "space_group": "C2/m", "property": "magnetic ground state among collinear orders", "method": {"name": "r²SCAN", "program": "dft", "known_error": "On metals of V to Ni other than oxides and halides in our tests, it told rightly whether a magnet has a net moment or is an antiferromagnet in 82 of 96, made strong magnets' net moments 14% too large on average, and gave moments to 13 of 22 that have no magnetic order. Its competing phases and elements may have used any of our builds. Put on one zero, their energies agreed within 0.13 meV per atom in nine of ten, but about one magnetic run in fifty ended in another state."}, "notes": ["The moments are spins alone, and a site's is that within a sphere whose radius is about 0.4 of its atom's shortest bond.", "A label such as Ni1 counts that element's sites, in the structure's order.", "The values with spin–orbit coupling rest on a further run, with no atom moved and the spins started along c. All the others leave it out.", "Moments that are too large can reverse the polarisation's sign, as they do in iron.", "Another structure of this formula, one from Alexandria in space group P2, lies 24 meV per atom below the crystal.", "In our tests r²SCAN made most magnetic metals' net moments too large, a few by over half. A weak moment can be several times too large, and even a large one may not be real."], "caution": "Some of these results are doubtful; see the notes after them.", "values": {"magnetic_order": "ferromagnetic", "kind_of_order_is_decided_in_this_method": true, "net_moment_μB_per_formula_unit": 7.79, "magnetisation_T": 0.59, "site_moments_μB": {"Ni1": 0.99, "Ni2": 0.87, "Ni3": 0.99, "Ni4": 0.97, "Pt1": 0.38, "Pt2": 0.35, "Pt3": 0.3}, "spin_polarisation_at_fermi_level_percent": -65, "with_spin_orbit": {"sizes_of_spin_moments_μB": {"Ni": {"from": 0.85, "to": 0.97}, "Pt": 0.33}, "net_spin_moment_μB_per_formula_unit": 7.59}, "without_it_on_the_same_k_points": {"sizes_of_spin_moments_μB": {"Ni": {"from": 0.87, "to": 0.99}, "Pt": 0.34}, "net_spin_moment_μB_per_formula_unit": 7.83}, "list_of_orders": [{"order": "parallel spins", "energy_meV_per_magnetic_atom": 0}, {"order": "spins opposed in none of the Ni2–Ni4 pairs at 2.53 Å, none of the Ni3–Ni4 pairs at 2.56 Å, all of the Ni3–Ni3 pairs at 2.58 Å and all of the Ni3–Ni4 pairs at 3.61 Å (0.3 μB on only 1/3 of the Pt)", "energy_meV_per_magnetic_atom": 19.9}, {"order": "spins opposed in none of the Ni2–Ni4 pairs at 2.53 Å, none of the Ni3–Ni4 pairs at 2.56 Å, none of the Ni3–Ni3 pairs at 2.58 Å, all of the Ni1–Pt2 pairs at 2.65 Å and none of the Ni3–Ni4 pairs at 3.61 Å", "energy_meV_per_magnetic_atom": 25}, {"order": "spins opposed in all of the Ni2–Ni4 pairs at 2.53 Å, all of the Ni3–Ni4 pairs at 2.56 Å, all of the Ni3–Ni3 pairs at 2.58 Å, none of the Ni1–Pt2 pairs at 2.65 Å and none of the Ni3–Ni4 pairs at 3.61 Å (0.2 μB on Pt)", "energy_meV_per_magnetic_atom": 90}]}, "structure": {"cell": {"a": 13.402, "b": 2.675, "c": 9.762, "beta": 118.13}, "sites": [["Ni", "2a", 0, 0, 0], ["Ni", "4i", 0.1316, 0, 0.7459], ["Ni", "4i", 0.1671, 0, 0.4983], ["Ni", "4i", 0.47, 0, 0.7409], ["Pt", "2d", 0, 0.5, 0.5], ["Pt", "4i", 0.1961, 0, 0.258], ["Pt", "4i", 0.3421, 0, 0.0099]], "relaxed_in": "r²SCAN", "starting_structure": "a calculated one from the Alexandria database"}, "ground_state": {"method": "r²SCAN", "program": "dft", "energy_above_hull_meV_per_atom": 47}, "notes_on_the_results": {"notes": ["By their coarse meshes of k-points, the list's energies can be several meV off.", "The polarisation is averaged over about 0.1 eV, and is negative since it favours the minority spin.", "This is the lowest state found from 51 collinear starts. The list's distances and energies, per Ni, are from rougher runs with fewer k-points, on the structure relaxed from parallel spins. With the two compared states relaxed and with the full k-points, the best other state lies 18.4 meV per Ni higher. The list leaves out further states, from +57 up."]}}